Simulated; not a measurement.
{"formula": "BaHoCo4O7", "space_group": "Cmc2_1", "property": "a calculation that gave no result", "of": {"calculation": "the dielectric response"}, "method": {"name": "the dielectric response, for the crystal as relaxed in r²SCAN+U (U = 2.3 eV on Co)", "program": "our DFT code"}, "notes": ["Perturbation theory here doesn't take r²SCAN+U with spin. So this calculation moves atoms for the vibrations and the Born charges, and takes the electronic permittivity from HSE06, or failing that from PBEsol. It also repeats the whole in PBEsol, for comparison.", "The remaining notes are on the crystal's structure and ground state.", "Ho is calculated as trivalent, with its 4f electrons held in the core, so their moment and levels are left out. Its PAW file is pslibrary's, regenerated with an added f projector that was set by agreement with VASP.", "In our tests on oxides, the gap in r²SCAN with a U missed measured ones by 0.5 eV on average, and was about as often too wide as too narrow.", "r²SCAN+U can choose the wrong magnetic order, or give one to a crystal that really has none.", "With a U, an order of the d orbitals can distort a crystal far more than it really does."], "structure": {"cell": {"a": 6.321, "b": 10.917, "c": 10.273}, "sites": [["Ba", "4a", 0, 0.1819, 0], ["Ho", "4a", 0, 0.1539, 0.3688], ["Co", "4a", 0, 0.3405, 0.6764], ["Co", "4a", 0, 0.4987, 0.4384], ["Co", "8b", 0.2454, 0.0977, 0.6914], ["O", "4a", 0, 0.0311, 0.7809], ["O", "4a", 0, 0.3348, 0.4848], ["O", "4a", 0, 0.4924, 0.2552], ["O", "8b", 0.2311, 0.4117, 0.0008], ["O", "8b", 0.2346, 0.2287, 0.2307]], "relaxed_in": "r²SCAN+U (U = 2.3 eV on Co)", "starting_structure": "a calculated one from the Materials Project"}, "ground_state": {"method": "r²SCAN+U", "program": "our DFT code", "energy_above_hull_meV_per_atom": 9, "magnetic_order_without_4f_moments": "antiferromagnetic"}, "notes_on_the_results": {"notes": ["It was stopped before it finished.", "The remaining notes are on the crystal's structure and ground state.", "The crystal's relaxation began in space group P6_3mc with 26 atoms in the primitive cell, and didn't keep that symmetry."]}, "run_times": {"this_calculation": ["Our DFT code, r²SCAN+U finite-difference Γ-point phonons with their ground state, unfinished (52 atoms, 45 k-points, spin-polarised): 5.0 h on 16 vCPUs (AMD EPYC)."]}}